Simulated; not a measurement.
{"formula": "MgTiRhAl", "space_group": "F-43m", "property": "infrared spectrum", "method": {"name": "r²SCAN, from the harmonic vibrations at Γ and the Born charges", "program": "dft", "known_error": "In our tests of r²SCAN on 200 measured infrared and Raman lines of 41 crystals, half of the frequencies were within 1.6% and nine in ten within 7%, soft ones worst, but no intensity was compared with a measurement."}, "notes": ["By symmetry, the optical modes are 3T2, seen in both Raman and infrared spectra.", "The lines are at their harmonic, transverse frequencies. Stability away from Γ wasn't calculated. Intensities are areas, averaged over directions and for a mole of the formula as it's written. A relative one has the largest as 100. Only the main shares of the kinetic energy are given.", "The remaining notes are on the crystal's structure and ground state.", "In an intermetallic compound, boride, carbide or silicide of a transition metal, the gap in r²SCAN can be too wide as well as too narrow."], "structure": {"cell": {"a": 6.227}, "sites": [["Mg", "4a", 0, 0, 0], ["Ti", "4c", 0.25, 0.25, 0.25], ["Rh", "4b", 0.5, 0.5, 0.5], ["Al", "4d", 0.75, 0.75, 0.75]], "relaxed_in": "r²SCAN", "starting_structure": "a calculated one from the Open Quantum Materials Database"}, "values": {"infrared_active_lines": 3, "strongest_line_cm-1": 181, "its_intensity_km_per_mol": 2127, "total_intensity_km_per_mol": 2136, "highest_polar_longitudinal_frequency_cm-1": 369, "lines": [{"frequency_cm-1": 181, "symmetry": "T2", "relative_intensity": 100, "raman_active": true, "kinetic_energy": "Rh 48%, Mg 23%, Ti 20%"}, {"frequency_cm-1": 272, "symmetry": "T2", "relative_intensity": 0, "raman_active": true, "kinetic_energy": "Al 50%, Ti 46%"}, {"frequency_cm-1": 369, "symmetry": "T2", "relative_intensity": 0, "raman_active": true, "kinetic_energy": "Mg 62%, Al 27%"}]}, "ground_state": {"method": "r²SCAN", "program": "dft", "energy_above_hull_meV_per_atom": 66, "magnetic_order": "none"}, "notes_on_the_results": {"notes": ["The Born charges, as means over directions and each element's atoms, are 2.19 for Mg, 2.35 for Ti, −5.95 for Rh and 1.41 for Al. A flat surface's strongest phonon polariton, at which the permittivity is −1, lies at 242 cm⁻¹."]}, "run_times": {"this_property": ["r²SCAN DFPT Γ-point phonons, permittivity and Born charges with their ground state (4 atoms, 7×7×7 k-mesh, further k-points of its own for the field's response): 10 s on 4 vCPUs (AMD EPYC)."]}}